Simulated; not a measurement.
{"formula": "Tl3YbSe3", "space_group": "P2_1/m", "property": "magnetic ground state among collinear orders", "method": {"name": "r²SCAN+rVV10", "program": "dft", "known_error": "On compounds of Ce, Yb and the actinides in our tests, it told rightly whether a magnet has a net moment or is an antiferromagnet in 29 of 41, and gave moments to 30 of 43 that have no magnetic order. Its competing phases and elements may have used any of our builds. Put on one zero, their energies agreed within 0.13 meV per atom in nine of ten, but about one magnetic run in fifty ended in another state."}, "notes": ["The moments are spins alone, and a site's is that within a sphere whose radius is about 0.4 of its atom's shortest bond.", "The values with spin–orbit coupling rest on a further run, with no atom moved and the spins started along c. All the others leave it out.", "r²SCAN binds trivalent Yb too weakly, by about 0.6 eV for each Yb atom beyond its usual error, and divalent YbCl₂ by 0.4, in our tests against measurement. It also puts Yb's filled 4f levels too high, which narrows the gap of a compound of divalent Yb or closes it.", "r²SCAN+rVV10 can give a metal moments that are too large, or that the real one lacks, and can choose the wrong order."], "caution": "Some of these results are doubtful; see the notes after them.", "values": {"magnetic_order": "antiferromagnetic", "kind_of_order_is_decided_in_this_method": true, "net_moment_μB_per_formula_unit": 0.0, "site_moments_μB": {"Yb": [0.65, -0.65]}, "with_spin_orbit": {"sizes_of_spin_moments_μB": {"Yb": 0.57}}, "without_it_on_the_same_k_points": {"sizes_of_spin_moments_μB": {"Yb": 0.65}}, "list_of_orders": [{"order": "the ground state's order (spins opposed in half of the Yb–Yb pairs at 4.15 Å, all at 4.19 Å, half at 7.29 Å and half at 9.39 Å)", "energy_meV_per_magnetic_atom": -17.7}, {"order": "spins opposed in all of the Yb–Yb pairs at 4.15 Å, none at 4.19 Å, all at 7.29 Å and none at 9.39 Å", "energy_meV_per_magnetic_atom": -9.0}, {"order": "spins opposed in all of the Yb–Yb pairs at 4.15 Å, none at 4.19 Å, all at 7.29 Å and all at 9.39 Å", "energy_meV_per_magnetic_atom": -8.7}, {"order": "spins opposed in all of the Yb–Yb pairs at 4.15 Å, none at 4.19 Å, none at 7.29 Å and none at 9.39 Å", "energy_meV_per_magnetic_atom": -8.7}, {"order": "parallel spins", "energy_meV_per_magnetic_atom": 0}]}, "structure": {"cell": {"a": 8.619, "b": 4.186, "c": 12.012, "beta": 97.38}, "sites": [["Tl", "2e", 0.1038, 0.25, 0.3521], ["Tl", "2e", 0.172, 0.25, 0.8567], ["Tl", "2e", 0.6708, 0.25, 0.885], ["Yb", "2e", 0.6096, 0.25, 0.3826], ["Se", "2e", 0.1685, 0.25, 0.6044], ["Se", "2e", 0.5798, 0.25, 0.1458], ["Se", "2e", 0.6138, 0.25, 0.6196]], "relaxed_in": "r²SCAN+rVV10", "starting_structure": "a guess, made by putting other elements into another crystal's structure, and relaxing or resizing it with learned potentials"}, "ground_state": {"method": "r²SCAN+rVV10", "program": "dft", "energy_above_hull_meV_per_atom": 13}, "notes_on_the_results": {"notes": ["By their coarse meshes of k-points, the list's energies can be several meV off.", "Spins are opposed in half of the Yb–Yb pairs at 4.16 Å and in all at 4.19 Å. The spins form alternating (012) layers, 3.4 Å apart.", "This is the lowest state found from ten collinear starts. The list's distances and energies, per Yb, are from rougher runs with fewer k-points, on the structure relaxed from parallel spins. With the two compared states relaxed and with the full k-points, this state lies 15.9 meV per Yb below parallel spins. The list leaves out further states, from −7.9 up.", "With an open 4f shell on Yb, the crystal may really have a gap: in our tests r²SCAN left none in NaYbS₂, to which HSE06 gave 2.2 eV."]}}